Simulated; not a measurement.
{"material": "amorphous Ge₂Y₂O₇ on Si", "family": "amorphous insulators on silicon, germanium and other cubic channels", "design": {"channel": "Si", "host": "Ge", "guest": "Y", "share": 0.5, "nitrogen": 0}, "what": "one cell of amorphous Ge₂Y₂O₇", "formula": "Y20Ge20O70", "method": "Quenched from the melt with the learned potential PET-MAD, which also gave the vibrations, and relaxed with its cell in r²SCAN (our DFT code). The gap with vibrations is from one snapshot, so its difference from the gap at rest is noisy. A gap is at Γ. It passes over one filled level for every 20 anions, and up to as many empty ones that are spread over fewer than ten atoms. The optical permittivity is from r²SCAN in VASP.", "check_against_measurements": {"summary": "This method failed its check, against internal photoemission from one group on 12 channels and photoemission from seven groups on silicon. Between channels, a change in the insulator's conduction edge over the channel's valence edge was 0.68 eV off (root mean square), where 0.5 was allowed and predicting no change gives 0.70. A change of insulator was 0.69 eV off for electrons, against 0.64, and 0.87 for holes, against 0.92. Without silica, both were about twice as far off as predicting no change. Against internal photoemission, the conduction edges of insulators other than silica lay 0.5 eV too low on silicon, on average, and 0.5 eV too high on germanium. Barriers for holes were 0.7 eV too high on average, and Al₂O₃'s and HfO₂'s on silicon 0.9 to 2.3 eV too high. Nine of the alloy channels weren't compared, SiGe among them. The channel's gap, which the barrier for electrons subtracts, is unchecked, as are the density, the permittivity and the bonds.", "properties": {}}, "caveats": ["By our own rule, a cell is partly crystallised if its cations' strongest Bragg peak is over half a perfect crystal's. Glassy ones have 0.15 to 0.4 of it, and some lie between.", "The hybrid's gaps of these glasses can miss those of real films by about 2 eV either way. Silica's is 9.9 eV against a measured 8.9 (Afanas'ev and Stesmans, 2000)."], "quench_ps": 13.8, "partly_crystallised": false, "density_g_cm3": 4.579, "optical_permittivity_zz": 3.31, "gap_ev": {"r2scan": 3.532, "hse06": 4.628, "dielectric_dependent_pbe0": 5.879, "dielectric_dependent_pbe0_with_vibrations": 5.549}, "cations": {"Ge": {"anions_around": 4.2, "median_bond_angstrom": 1.774}, "Y": {"anions_around": 6.55, "median_bond_angstrom": 2.322}}, "largest_force_left_ev_angstrom": 0.035, "structure_from_learned_potential": {"lattice_angstrom": [[11.661, 0.0, 0.0], [0.0, 11.661, 0.0], [0.0, 0.0, 11.661]], "sites_fractional": [["O", 0.4923, 0.0471, 0.1879], ["Ge", 0.8783, 0.765, 0.4385], ["O", 0.6304, 0.8655, 0.1621], ["O", 0.4659, 0.9621, 0.9747], ["Ge", 0.6771, 0.9313, 0.4896], ["O", 0.3898, 0.2099, 0.8975], ["Ge", 0.9341, 0.0958, 0.8402], ["O", 0.0779, 0.4836, 0.9122], ["O", 0.8563, 0.9753, 0.8772], ["Y", 0.3124, 0.031, 0.2664], ["O", 0.2588, 0.9684, 0.0974], ["Y", 0.6865, 0.0386, 0.229], ["O", 0.0368, 0.0504, 0.0422], ["Y", 0.9335, 0.8526, 0.0224], ["O", 0.085, 0.0657, 0.8328], ["O", 0.6326, 0.2759, 0.4881], ["O", 0.1362, 0.2861, 0.5062], ["Y", 0.176, 0.4274, 0.6255], ["Ge", 0.8858, 0.5778, 0.6306], ["O", 0.1905, 0.9444, 0.4039], ["O", 0.6867, 0.0619, 0.4172], ["Ge", 0.3882, 0.3391, 0.8133], ["Ge", 0.53, 0.7452, 0.7869], ["O", 0.7541, 0.9691, 0.6115], ["Y", 0.2094, 0.1078, 0.9887], ["O", 0.3015, 0.8633, 0.5686], ["O", 0.3304, 0.4498, 0.8975], ["O", 0.5213, 0.3933, 0.7615], ["Ge", 0.0526, 0.9422, 0.3496], ["Y", 0.7765, 0.6123, 0.9408], ["O", 0.0594, 0.8463, 0.2291], ["O", 0.8763, 0.7536, 0.8784], ["Y", 0.765, 0.1652, 0.5802], ["O", 0.5782, 0.8887, 0.7707], ["O", 0.0315, 0.5596, 0.6169], ["Y", 0.2895, 0.8228, 0.9795], ["O", 0.459, 0.6098, 0.2384], ["Y", 0.1621, 0.7026, 0.5906], ["O", 0.4622, 0.7081, 0.6561], ["Y", 0.445, 0.2265, 0.5535], ["O", 0.193, 0.3871, 0.2628], ["Ge", 0.4978, 0.9134, 0.111], ["Y", 0.5056, 0.2101, 0.076], ["O", 0.6236, 0.2685, 0.2306], ["O", 0.0468, 0.61, 0.1774], ["O", 0.9287, 0.4256, 0.3075], ["O", 0.8556, 0.7241, 0.5875], ["Y", 0.4438, 0.5764, 0.0428], ["Y", 0.036, 0.2798, 0.3531], ["O", 0.2762, 0.9574, 0.8378], ["O", 0.4154, 0.7814, 0.1205], ["O", 0.0569, 0.2994, 0.7127], ["O", 0.8646, 0.4404, 0.0028], ["Ge", 0.4357, 0.7962, 0.538], ["O", 0.1532, 0.3035, 0.0481], ["O", 0.2458, 0.6831, 0.2826], ["O", 0.8207, 0.485, 0.5294], ["O", 0.9299, 0.9112, 0.4286], ["O", 0.0394, 0.7148, 0.4201], ["O", 0.5755, 0.1706, 0.7129], ["O", 0.8617, 0.9874, 0.1787], ["O", 0.2188, 0.5942, 0.7433], ["O", 0.8254, 0.7154, 0.0983], ["Ge", 0.6312, 0.293, 0.7906], ["O", 0.1308, 0.0657, 0.5927], ["O", 0.3982, 0.3984, 0.1226], ["Ge", 0.5997, 0.3452, 0.3584], ["Y", 0.3342, 0.5059, 0.3544], ["Ge", 0.267, 0.3284, 0.143], ["O", 0.8438, 0.535, 0.7648], ["O", 0.8367, 0.6474, 0.3435], ["O", 0.6259, 0.3035, 0.9413], ["O", 0.6256, 0.5918, 0.0577], ["O", 0.6766, 0.1259, 0.0702], ["O", 0.4359, 0.7117, 0.8961], ["Ge", 0.3916, 0.7414, 0.2806], ["Y", 0.459, 0.0316, 0.7969], ["Ge", 0.0438, 0.1917, 0.6029], ["Y", 0.6859, 0.6865, 0.2058], ["O", 0.9312, 0.206, 0.4938], ["O", 0.1044, 0.8409, 0.9292], ["O", 0.3336, 0.1168, 0.4366], ["O", 0.9214, 0.1223, 0.6912], ["O", 0.238, 0.5455, 0.5004], ["O", 0.6829, 0.4748, 0.3318], ["O", 0.0866, 0.8434, 0.6868], ["O", 0.4131, 0.8829, 0.3136], ["O", 0.3684, 0.0731, 0.6418], ["Ge", 0.825, 0.5002, 0.3811], ["Ge", 0.9639, 0.0934, 0.1604], ["Ge", 0.2094, 0.5509, 0.885], ["Y", 0.7749, 0.2788, 0.0601], ["O", 0.8994, 0.2167, 0.9219], ["O", 0.6657, 0.6855, 0.7999], ["O", 0.9269, 0.2379, 0.1786], ["O", 0.25, 0.6313, 0.0041], ["O", 0.4217, 0.6922, 0.4309], ["O", 0.3172, 0.186, 0.1486], ["Ge", 0.2664, 0.02, 0.5384], ["Ge", 0.1302, 0.9207, 0.8025], ["O", 0.4534, 0.3662, 0.3961], ["O", 0.7661, 0.3025, 0.7306], ["Ge", 0.0954, 0.7045, 0.2755], ["Y", 0.9301, 0.3795, 0.8237], ["Y", 0.026, 0.4496, 0.0988], ["Y", 0.7767, 0.8433, 0.7565], ["O", 0.7295, 0.8156, 0.407], ["O", 0.5332, 0.9078, 0.5231], ["O", 0.3258, 0.3197, 0.6783], ["O", 0.0552, 0.0844, 0.288]]}, "structure_after_r2scan": {"lattice_angstrom": [[11.713, -0.168, 0.115], [-0.168, 11.635, -0.164], [0.115, -0.164, 11.583]], "sites_fractional": [["O", 0.5031, 0.0287, 0.1944], ["Ge", 0.8798, 0.7644, 0.4379], ["O", 0.6298, 0.8451, 0.1384], ["O", 0.4745, 0.9921, 0.976], ["Ge", 0.6764, 0.9279, 0.4965], ["O", 0.3858, 0.2092, 0.89], ["Ge", 0.9391, 0.0956, 0.8427], ["O", 0.0786, 0.4745, 0.9165], ["O", 0.8606, 0.9735, 0.879], ["Y", 0.323, 0.0272, 0.2613], ["O", 0.2503, 0.9861, 0.0921], ["Y", 0.6955, 0.0047, 0.2346], ["O", 0.0332, 0.0557, 0.033], ["Y", 0.9299, 0.8463, 0.0189], ["O", 0.0897, 0.0657, 0.8268], ["O", 0.6362, 0.2745, 0.4661], ["O", 0.1367, 0.2786, 0.5071], ["Y", 0.1821, 0.4238, 0.6237], ["Ge", 0.8855, 0.5756, 0.6282], ["O", 0.1904, 0.9469, 0.3925], ["O", 0.6833, 0.0544, 0.4187], ["Ge", 0.3921, 0.3418, 0.8153], ["Ge", 0.5282, 0.7577, 0.7929], ["O", 0.7597, 0.9711, 0.6123], ["Y", 0.2083, 0.1201, 0.984], ["O", 0.2906, 0.8678, 0.5642], ["O", 0.3302, 0.4518, 0.9014], ["O", 0.5331, 0.3973, 0.7924], ["Ge", 0.0536, 0.9422, 0.3394], ["Y", 0.7685, 0.6073, 0.9337], ["O", 0.065, 0.8376, 0.2227], ["O", 0.8699, 0.7502, 0.8725], ["Y", 0.7641, 0.167, 0.5748], ["O", 0.586, 0.8995, 0.7842], ["O", 0.0297, 0.5529, 0.615], ["Y", 0.2768, 0.8298, 0.9846], ["O", 0.4754, 0.637, 0.2361], ["Y", 0.1613, 0.6969, 0.589], ["O", 0.4365, 0.7326, 0.6742], ["Y", 0.4462, 0.2288, 0.5416], ["O", 0.1917, 0.373, 0.2847], ["Ge", 0.5058, 0.9077, 0.093], ["Y", 0.5173, 0.1744, 0.068], ["O", 0.6092, 0.2912, 0.2051], ["O", 0.0599, 0.597, 0.1823], ["O", 0.9256, 0.422, 0.3023], ["O", 0.8565, 0.7219, 0.5862], ["Y", 0.4362, 0.5872, 0.0458], ["Y", 0.0341, 0.2789, 0.355], ["O", 0.278, 0.9523, 0.8348], ["O", 0.3935, 0.8102, 0.1368], ["O", 0.0616, 0.2989, 0.7157], ["O", 0.8594, 0.4388, 0.002], ["Ge", 0.4266, 0.8059, 0.5414], ["O", 0.1574, 0.2984, 0.0616], ["O", 0.2524, 0.688, 0.2877], ["O", 0.8165, 0.4849, 0.5242], ["O", 0.9316, 0.9096, 0.4223], ["O", 0.0413, 0.7143, 0.4214], ["O", 0.5696, 0.1758, 0.6964], ["O", 0.8715, 0.9729, 0.1801], ["O", 0.2163, 0.5878, 0.7442], ["O", 0.8234, 0.7044, 0.0942], ["Ge", 0.6323, 0.2859, 0.7889], ["O", 0.1239, 0.0611, 0.5865], ["O", 0.3655, 0.4434, 0.1506], ["Ge", 0.5971, 0.3506, 0.3447], ["Y", 0.3395, 0.511, 0.3494], ["Ge", 0.2681, 0.3289, 0.1595], ["O", 0.8406, 0.5314, 0.7619], ["O", 0.8405, 0.6484, 0.3385], ["O", 0.6353, 0.2562, 0.9351], ["O", 0.618, 0.578, 0.0509], ["O", 0.6956, 0.1117, 0.0943], ["O", 0.447, 0.7405, 0.9195], ["Ge", 0.3962, 0.7539, 0.2944], ["Y", 0.4546, 0.0328, 0.7824], ["Ge", 0.0425, 0.1885, 0.6038], ["Y", 0.6814, 0.6685, 0.203], ["O", 0.9298, 0.2063, 0.4967], ["O", 0.0998, 0.841, 0.9268], ["O", 0.3315, 0.1206, 0.429], ["O", 0.9204, 0.1229, 0.694], ["O", 0.2347, 0.5422, 0.496], ["O", 0.6846, 0.4814, 0.3234], ["O", 0.0828, 0.8371, 0.6864], ["O", 0.4169, 0.8892, 0.3542], ["O", 0.3612, 0.0789, 0.6341], ["Ge", 0.8258, 0.5019, 0.3761], ["Ge", 0.9622, 0.0914, 0.1568], ["Ge", 0.2078, 0.547, 0.8864], ["Y", 0.7719, 0.2768, 0.0678], ["O", 0.9033, 0.2191, 0.9232], ["O", 0.6568, 0.6872, 0.7932], ["O", 0.9236, 0.2344, 0.1792], ["O", 0.2478, 0.6398, 0.9989], ["O", 0.4214, 0.6905, 0.441], ["O", 0.3392, 0.1974, 0.1525], ["Ge", 0.2597, 0.0225, 0.5299], ["Ge", 0.1306, 0.919, 0.7997], ["O", 0.4556, 0.3743, 0.3947], ["O", 0.7657, 0.3021, 0.7258], ["Ge", 0.102, 0.7011, 0.2777], ["Y", 0.928, 0.3778, 0.8212], ["Y", 0.0203, 0.4395, 0.1002], ["Y", 0.777, 0.846, 0.7561], ["O", 0.7285, 0.8137, 0.4082], ["O", 0.5378, 0.9082, 0.5511], ["O", 0.3411, 0.3313, 0.6744], ["O", 0.0527, 0.0848, 0.2834]]}, "run_times": ["r²SCAN and HSE06 on the channel's crystal in our DFT code (8 atoms): 26 s on 16 vCPUs (Intel Xeon).", "melt, quench and vibrations of the glass with PET-MAD, 6 runs (110 atoms): 1,279 to 2,156 s each on 4 vCPUs (AMD EPYC, Intel Xeon).", "r²SCAN relaxation of the glass in our DFT code, 6 runs (110 atoms): 194 to 451 s each on 16 vCPUs (AMD EPYC, Intel Xeon).", "levels of the glass in our DFT code, once with HSE06 and twice with dielectric-dependent PBE0, 6 runs (110 atoms): 304 to 824 s each on 16 vCPUs (AMD EPYC, Intel Xeon).", "melt and quench of the insulator on the channel with PET-MAD, 10 runs (225 atoms): 1,049 to 1,300 s each on 16 vCPUs (AMD EPYC).", "r²SCAN relaxation of the stack in our DFT code, 10 runs (225 atoms): 110 to 532 s each on 16 vCPUs (AMD EPYC, Intel Xeon)."]}